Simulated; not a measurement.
{"formula": "Na2CrO4", "space_group": "Cmcm", "property": "surface energy and band edges", "of": {"face": "(0 0 1)", "termination": "half a plane of Na, with O at 0.45 Å beneath it as cut"}, "method": {"name": "r²SCAN on a slab, with HSE06 for the band edges that are marked so", "program": "dft", "known_error": "In our tests on ten faces, ionisation energies were on average 0.4 eV off in HSE06 and 0.8 in r²SCAN, and up to 1.1 and 1.7 too low (MgO), and seven faces' affinities 0.3 and 0.4 eV off on average, and up to 0.9 and 1.2; the surface energy is untested."}, "notes": ["The cut leaves half of one plane on each side, and a face that ends in a whole plane can have very different values.", "The cut breaks 18.7 Na–O (2.29 to 2.40 Å) bonds per nm², for the two new faces together.", "The slab is bare and stoichiometric. A learned potential (PET-OMat) chose its cut and starting positions, from which r²SCAN relaxed it, with its middle held. A reconstruction may have been missed.", "The remaining notes are on the crystal's structure and ground state.", "In a chromate or an alkali metal's vanadate, the gap in r²SCAN can be too wide, as four were by 15 to 23% in our tests."], "caution": "Some of these results are doubtful; see the notes after them.", "values": {"surface_energy_J_per_m2": 0.43, "ionisation_energy_eV": 6.42, "electron_affinity_eV": 3.3, "ionisation_energy_hse06_eV": 7.16, "electron_affinity_hse06_eV": 2.88, "gap_at_face_eV": 3.12, "tensile_surface_stress_averaged_over_directions_N_per_m": 0.2, "outer_atoms_move_out_from_slab_middle_A": {"Na": -0.3}}, "structure": {"cell": {"a": 5.839, "b": 9.152, "c": 7.085}, "sites": [["Na", "4a", 0, 0, 0], ["Na", "4c", 0, 0.3139, 0.25], ["Cr", "4c", 0, 0.6458, 0.25], ["O", "8f", 0, 0.2506, 0.5629], ["O", "8g", 0.2297, 0.5405, 0.25]], "relaxed_in": "r²SCAN", "starting_structure": "a measured one from the Crystallography Open Database", "slab": {"atoms": 84, "thickness_A": 21.3, "surface_cell": {"a": 5.43, "b": 9.88, "gamma": 95.0}}}, "ground_state": {"method": "r²SCAN", "program": "dft", "energy_above_hull_meV_per_atom": 0, "magnetic_order": "none"}, "notes_on_the_results": {"notes": ["Relaxing moves O atoms by up to 1.1 Å, so the values are of a face that has rearranged, and may no longer end as it was cut."]}, "run_times": {"this_property": ["The learned potential PET-OMat, first guess at the structure, which DFT may not use (14 atoms): 10 s on 4 vCPUs (Intel Xeon).", "The learned potential PET-OMat, screening and relaxations of candidate slabs, 3 runs (at most 128 atoms): from 2.4 min (1 face) to 14 min (13 faces) on 16 vCPUs, summing to 23 min.", "r²SCAN relaxation in a fixed cell (42 atoms, 9 k-points, cell with vacuum, 6 steps): 17 s on 16 vCPUs (Intel Xeon).", "r²SCAN single point, 3 runs: from 7 s (14 atoms, 72 k-points) to 40 s (42 atoms, 12 k-points, cell with vacuum) on 4 vCPUs (Intel Xeon), summing to 63 s.", "r²SCAN relaxation in a fixed cell, 5 runs (cell with vacuum): from 18 s (70 atoms, 9 k-points, 5 steps) to 89 s (140 atoms, 6 k-points, 7 steps) on 16 vCPUs (AMD EPYC), summing to 3.3 min.", "r²SCAN single point, 6 runs (cell with vacuum): from 15 s (70 atoms, 12 k-points) to 49 s (140 atoms, 6 k-points) on 16 vCPUs (AMD EPYC), summing to 2.7 min.", "r²SCAN single point, 2 runs: 22 s (28 atoms, 48 k-points) and 24 s (42 atoms, 6 k-points, cell with vacuum) on 4 vCPUs (AMD EPYC).", "r²SCAN single point with band energies, 3 runs (cell with vacuum): from 34 s (70 atoms, 12 k-points, bands at 22 k-points) to 1.7 min (140 atoms, 6 k-points, bands at 14 k-points) on 16 vCPUs (AMD EPYC), summing to 3.4 min.", "r²SCAN single point with band energies, 2 runs (14 atoms, bands at 1 k-point): 6 s (45 k-points) and 7 s (36 k-points) on 4 vCPUs (AMD EPYC).", "HSE06 single point with band energies (14 atoms, 36 k-points, bands at 3 k-points): 11 s on 16 vCPUs (AMD EPYC).", "HSE06 single point, 2 runs (6 k-points, cell with vacuum): 35 s (42 atoms) and 1.7 min (56 atoms) on 16 vCPUs (AMD EPYC).", "Together these used 9.5 vCPU-hours.", "These runs were for 3 cuts of its faces together."]}}